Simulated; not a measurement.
{"formula": "HfTiPd2", "space_group": "P4/mmm", "property": "magnetic ground state among collinear orders", "method": {"name": "r²SCAN", "program": "dft", "known_error": "On metals with no moment on V to Ni or in an f shell in our tests, it told rightly whether a magnet has a net moment or is an antiferromagnet in 4 of 7, gave moments to 7 of 18 that have no magnetic order, and made weak magnets' moments several times too large. Its competing phases and elements may have used any of our builds. Put on one zero, their energies agreed within 0.13 meV per atom in nine of ten, but about one magnetic run in fifty ended in another state."}, "notes": ["The moments are spins alone, and a site's is that within a sphere whose radius is about 0.4 of its atom's shortest bond.", "The values with spin–orbit coupling rest on a further run, with no atom moved and the spins started along c. All the others leave it out.", "r²SCAN can give a metal moments that are too large, or that the real one lacks, and can choose the wrong order."], "caution": "Some of these results are doubtful; see the notes after them.", "structure": {"cell": {"a": 4.145, "c": 3.883}, "sites": [["Hf", "1a", 0, 0, 0], ["Ti", "1c", 0.5, 0.5, 0], ["Pd", "2e", 0, 0.5, 0.5]], "relaxed_in": "r²SCAN", "starting_structure": "a calculated one from the Alexandria database"}, "values": {"magnetic_order": "antiferromagnetic", "kind_of_order_is_decided_in_this_method": true, "net_moment_μB_per_formula_unit": 0.0, "site_moments_μB": {"Ti": [0.94, -0.94]}, "with_spin_orbit": {"sizes_of_spin_moments_μB": {"Ti": 0.93}}, "without_it_on_the_same_k_points": {"sizes_of_spin_moments_μB": {"Ti": 0.93}}, "list_of_orders": [{"order": "the ground state's order (spins opposed in all of the Ti–Ti pairs at 3.88 Å and half at 4.15 Å)", "energy_meV_per_magnetic_atom": -46}, {"order": "spins opposed in none of the Ti–Ti pairs at 3.88 Å and half at 4.15 Å", "energy_meV_per_magnetic_atom": -41}, {"order": "spins opposed in none of the Ti–Ti pairs at 3.88 Å and all at 4.15 Å", "energy_meV_per_magnetic_atom": -10.3}, {"order": "spins opposed in all of the Ti–Ti pairs at 3.88 Å and none at 4.15 Å", "energy_meV_per_magnetic_atom": -9.6}, {"order": "parallel spins", "energy_meV_per_magnetic_atom": 0}]}, "ground_state": {"method": "r²SCAN", "program": "dft", "energy_above_hull_meV_per_atom": 85}, "notes_on_the_results": {"notes": ["By their coarse meshes of k-points, the list's energies can be several meV off.", "Spins are opposed in all of the Ti–Ti pairs at 3.88 Å and in half at 4.15 Å. The spins form alternating (101) layers, 2.8 Å apart.", "This is the lowest state found from seven collinear starts. The list's distances and energies, per Ti, are from rougher runs with fewer k-points, on the structure relaxed from parallel spins. With the two compared states relaxed and with the full k-points, this state lies 49 meV per Ti below parallel spins. The list leaves out further states, from −1.4 up.", "In its magnetic order, a distortion strains the crystal by up to 0.3%, which is averaged out in the structure that is given."]}}